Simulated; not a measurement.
{"formula": "Cu2NiO4", "space_group": "I4_1/a", "property": "dielectric response", "method": {"name": "r²SCAN+U (U = 2.4 eV on Ni) finite displacements for the vibrations and the Born charges, by forces and Berry phases, and HSE06 perturbation theory for the electronic permittivity, at 0 K, in its magnetic order", "program": "dft", "known_error": "In our tests of this method on magnetic insulators in which HSE06 gave a value, most of them with a U, the electronic permittivity was typically 5% from the measured one (12 crystals, whose mean errors reached 10%), and the static one typically 7% (15, many measured at room temperature, whose mean errors reached 21%)."}, "notes": ["Perturbation theory here doesn't take r²SCAN with spin, so the electronic permittivity is HSE06's, on the same structure.", "The indices and the reflectance, at normal incidence, hold well below the gap and above the vibrations, and the polarisability is by Clausius and Mossotti's relation. A single permittivity is a mean over directions, and the single index and the reflectance follow from the mean electronic permittivity. The principal indices are listed lowest first, and the birefringence is their spread.", "Tensors have x along a and y in the plane of a and b, and a Born tensor is that of the atom at its site's listed position, with a row for each direction of the field.", "The listed frequencies are harmonic, at Γ and transverse, with each degenerate set given once. Stability away from Γ wasn't calculated.", "The remaining notes are on the crystal's structure and ground state.", "r²SCAN binds monovalent Cu in oxides too weakly against divalent Cu and the metal, by about 0.1 eV for each Cu atom in our test against measurement. So it makes Cu₂O unstable against CuO and Cu, though the real one is stable.", "In our tests on oxides of divalent Mn or Ni, the gap in r²SCAN with a U was mostly too narrow, by up to 1.8 eV.", "r²SCAN+U can choose the wrong magnetic order, or give one to a crystal that really has none."], "caution": "Some of these results are doubtful; see the notes after them.", "values": {"static_permittivity": 12.4, "electronic_permittivity": 8.71, "ionic_permittivity": 3.7, "refractive_index": 2.95, "principal_refractive_indices": [2.766, 2.766, 3.291], "birefringence": 0.525, "reflectance_below_the_gap": 0.244, "electronic_polarisability_Å3_per_formula_unit": 11.6, "static_permittivity_tensor": [[11.2, 0, 0], [0, 11.2, 0], [0, 0, 14.9]], "electronic_permittivity_tensor": [[7.65, 0, 0], [0, 7.65, 0], [0, 0, 10.8]], "born_charges_e": [{"site": "Cu", "mean": 1.5, "tensor": [[1.95, 0.19, -0.06], [0.35, 0.59, 0.23], [0.56, -0.05, 1.96]]}, {"site": "Ni", "mean": 2.46, "tensor": [[2.78, 0.05, 0], [-0.05, 2.78, 0], [0, 0, 1.82]]}, {"site": "O", "mean": -1.36, "tensor": [[-1.13, 0.18, 0.56], [0.12, -1.53, -0.53], [0.44, -0.59, -1.43]]}], "infrared_active_frequencies_cm-1": [125, 175, 203, 220, 222, 274, 401, 426, 574, 597, 664, 671], "permittivity_that_each_adds": [0.91, 0.64, 0.0, 0.56, 0.0, 0.3, 0.18, 0.06, 0.29, 0.0, 0.37, 0.4], "other_optical_frequencies_cm-1": [132, 149, 174, 237, 248, 324, 369, 373, 423, 480, 494, 517, 574, 579, 602, 665, 687], "highest_polar_longitudinal_frequency_cm-1": 708}, "structure": {"origin_choice": 2, "cell": {"a": 5.286, "c": 9.634}, "sites": [["Cu", "8c", 0, 0, 0], ["Ni", "4b", 0, 0.25, 0.625], ["O", "16f", 0.1758, 0.0471, 0.8383]], "relaxed_in": "r²SCAN+U (U = 2.4 eV on Ni)", "starting_structure": "a calculated one from the Materials Project"}, "ground_state": {"method": "r²SCAN+U", "program": "dft", "energy_above_hull_meV_per_atom": 76, "magnetic_order": "antiferromagnetic"}, "notes_on_the_results": {"notes": ["Of the 3.70 that the ions add to the mean permittivity, 0.91 comes from the vibration at 125 cm⁻¹ (kinetic energy 75% Ni and 18% Cu), 0.64 from that at 175 cm⁻¹ (55% Cu and 39% Ni) and 0.56 from that at 220 cm⁻¹ (62% Cu, 23% Ni and 15% O). The polar vibrations' mean frequency, weighted by what each adds and taken over inverse squares, is 194 cm⁻¹.", "The lowest optical vibration's kinetic energy is 75% Ni and 18% Cu, and the highest one's 85% O and 15% Cu.", "Where the gap without exact exchange is narrow or closed, as it is here, HSE06's electronic permittivity can be far off.", "The structure's symmetry forbids piezoelectricity.", "For comparison, the crystal was relaxed again and calculated wholly in PBEsol, with a U of 6.2 eV on Ni. Its volume there is 0.1% smaller. Its gap on the k-mesh is then 0.59 eV. That gives a mean electronic permittivity of 13.97 and a static one of 17.8, with the lowest vibration at 122 cm⁻¹. That relaxation, and any run in PBEsol with phonons or Berry phases, count in this record's times, but not in its values."]}, "run_times": {"this_property": ["r²SCAN+U finite-difference Γ-point phonons with their ground state (14 atoms, 6×6×6 k-mesh, spin-polarised): 7.5 min on 16 vCPUs (AMD EPYC).", "r²SCAN+U single point with Berry-phase polarisation, 12 runs (14 atoms, 7×7×7 k-mesh, spin-polarised): 16 to 55 s each on 16 vCPUs (AMD EPYC), summing to 8.7 min.", "HSE06 single point (14 atoms, 4×4×4 k-mesh, spin-polarised): 37 s on 16 vCPUs (AMD EPYC).", "HSE06 DFPT permittivity and Born charges with their ground state (14 atoms, 4×4×4 k-mesh, further k-points of its own for the field's response, spin-polarised): 3.0 min on 32 vCPUs (AMD EPYC).", "PBEsol+U single point, 3 runs (14 atoms, spin-polarised): from 13 s (75 k-points) to 27 s (300 k-points) on 4 vCPUs (AMD EPYC), summing to 67 s.", "PBEsol+U relaxation (14 atoms, 128 k-points, spin-polarised, 6 steps): 15 s on 16 vCPUs (AMD EPYC).", "PBEsol+U single point with band energies, 2 runs (14 atoms, 300 k-points, spin-polarised): 17 s (bands at 42 k-points) and 21 s (bands at 128 k-points) on 16 vCPUs (AMD EPYC).", "PBEsol+U single point with band energies (14 atoms, 300 k-points, bands at 15 k-points, spin-polarised): 32 s on 4 vCPUs (AMD EPYC).", "PBEsol+U DFPT Γ-point phonons, permittivity and Born charges with their ground state (14 atoms, 6×6×6 k-mesh, 8×8×8 k-mesh for the field's response in a reduced basis, spin-polarised): 26 min on 16 vCPUs (AMD EPYC).", "Together these used 13 vCPU-hours."]}}